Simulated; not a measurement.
{"property": "capture of carriers at a defect's level", "host": "β-Si₃N₄", "formula": "Si3N4", "space_group": "P6_3/m", "defect": "C on a site of N next to Mg on a site of Si", "symbol": "C_N–Mg_Si", "level": "(+3/+2)", "lies_on": "site 1 of N's 2 kinds (3 Si at a mean 1.73 Å in the crystal)", "method": "Every value is calculated by DFT, and not measured, in our plane-wave PAW DFT code. Each is under its method's name: the screened hybrid HSE06; DD-r²SCAN, which is r²SCAN with a share of 1/ε∞ = 0.248 of unscreened exact exchange; the middle-range hybrid HISS; or plain r²SCAN, whose gap is too narrow. The cell has 168 sites, on r²SCAN's lattice, with one mean-value k-point and smooth cutoffs centred on 480 eV (HSE06 and HISS) and 510 eV (DD-r²SCAN and r²SCAN). Each charge's start came from a search of many sites, shapes and spins in r²SCAN and HSE06, on an earlier build. HSE06 relaxed those starts. To find two states that a downhill path joins, one charge's structure is then given the other charge and relaxed. Each method relaxed both states at those spins, and followed each along the line through the minima, with closed shells kept unpolarised. Lower electronic states were searched for at both minima's structures, and not at the other points. The points take a looser SCF tolerance than the default, which moved a test's energy by under 0.2 meV. Where the carrier leaves its orbital on the defect, the difference of the two curves is extended as a straight line. Levels have Kumagai and Oba's correction (Phys. Rev. B 89, 195205), and count from that method's own band edges. The ions beyond the cell are added, as a second vibration that a point charge displaces, to the relaxation energies, Huang–Rhys factors, light, barriers and cross-sections. Cross-sections follow Alkauskas, Yan and Van de Walle (Phys. Rev. B 90, 075202), on each method's anharmonic curves. All take HSE06's electron–phonon coupling with the bands within 26 meV of the edge, uncorrected for the cell's charge, and a point charge's Sommerfeld factor at HSE06's harmonic mean mass. That analysis is by our own code. There is no spin–orbit coupling, dispersion term, vibrational entropy or narrowing of the gap by vibrations.", "lab_check": {"result": "This kind missed most of the marks that were set before it was compared with measurements. Only its levels passed. The figures are HSE06's, mostly for Si, Ge and GaN, and no gate oxide or silicon nitride was checked.", "levels": "Passed in HSE06 and DD-r²SCAN, and missed in the other two. 55 of 57 were found, and missed by 0.13 eV on average (10% of the gap), and by up to 0.67. DD-r²SCAN's missed by 0.13, HISS's by 0.18 and r²SCAN's by 0.28. Differences within a host missed by 0.14 eV, which is 90% of their mean size, though those over 0.2 eV had the right sign in 93% of pairs. The only three in oxides (Ga₂O₃ and ZnO) were all about 0.4 eV too shallow (34 to 71% of their depth). HSE06's gaps of GaN and AlN are 8% too narrow, and the other hybrids' 5 to 16% too wide. Oxides' gaps may be further off.", "relaxation_energies": "Missed. 20 were too large by 0.17 eV on average (53% of the measured mean), as an offset and not a factor, and the other hybrids' were larger still. In GaN about 0.07 eV of that comes from how the measured ones are defined. Changes within a host were good to 28%, and those over 0.1 eV had the right sign in 96% of pairs. Ten phonon energies were 37% too low, largely as they leave out the ions beyond the cell.", "light": "Missed. All 16 energies were too low, by 0.45 eV on average (17%; DD-r²SCAN's missed by 12% and HISS's by 11%) and by up to 1.3 in ZnO, though changes over 0.2 eV within a host all had the right sign. Ten widths in GaN were within 11% on average, but their order was unreliable.", "cross_sections": "Missed badly. 30 of 44 got a value. The 16 that release under three times their relaxation energy were off by a median factor of 10, and by up to 10⁵. The other 14 were off by a median factor of about 6,000, and by up to 10¹⁰ or more, nearly all too low, as were all 7 at attractive centres.", "barriers": "Missed. The cross-sections' own had a value for only 11, which missed by 0.02 eV on average, or as much as their size. Of the 16 classical barriers on the curves, 8 were under 0.1 eV, and the rest were 0.12 to 2.3 eV. So a high barrier or a small cross-section here doesn't show that the real capture is slow."}, "known_error": "A random sample, of 69 levels of 25 defects, was repeated in HSE06 in a cell about twice as large, at one k-point. In gaps over 2 eV the levels moved by 0.3% of the gap on average, the relaxation energies by 1.5% of their mean and the barriers by 5% of theirs. In narrower gaps those were 1.3%, 7% and 27%, the last mostly in a few cases. Cross-sections typically moved under twofold, but at worst by over 10⁵ (in Ge). By the later, fuller set of those repeats, about one in nine distances between the minima, and one in seven Huang–Rhys factors, moved by 10% or more. Searching 26 crossings in all coordinates changed their barriers by about 20% of their mean, and lowered 5 by over 0.1 eV. In a small cell, VASP's HSE06 repeated 172 sums of the two relaxation energies to 0.3% of their mean in the wider gaps, and to 0.5% in the narrower. In one more it ended in another electronic state, and was 55% higher. A barrier that rests on an extended curve is rough. Searching 61 defects again, with three times the random moves, found a lower state at 7 of their 183 stable charges (4%).", "definitions": "Q is the mass-weighted distance along the straight line from the higher charge's minimum (x = 0) to the lower's (x = 1). A charge's relaxation energy is its energy at the other's structure above its own minimum. Its phonon energy is from the cell's curvature along Q about that minimum, and its Huang–Rhys factor counts the phonons in its relaxation. A barrier on the curves is the least classical energy at which the two states meet, with the carrier at its band's edge. Tunnelling or a crossing off the line can make a real activation energy far lower, and a repulsive centre's field adds to it. Marcus's is (released − λ)²/4λ, for the mean relaxation energy λ, where the two are within twofold. A capture is inverted if it releases more than the final charge's relaxation energy. Light's energies are vertical ones, between the level and that band's edge. They're given where they lie in the gap and both charges keep the carrier on the defect, and don't show that it glows. A width is at half height, for a Gaussian. It takes one vibration along the line for all those in the cell, and so is narrower than they would give wherever soft and stiff ones both take part. A cross-section is for direct capture by many phonons alone, into one final structure, and is the coefficient over √(3kT/m), with the density-of-states mass. It leaves out capture through excited or hydrogen-like states, other vibrations, Auger capture and light, so a real one can be far larger. The carrier is taken to be in its band, though many oxides trap holes by themselves. A host's atom between the sites, with an empty site beside it, has sometimes just swung aside by about 1 Å, with its bonds whole. A small v is a vacancy.", "notes_with_values_in_HSE06_unless_they_name_another_method": ["Some of these results are doubtful; see the notes after them."], "band_gap_eV": {"HSE06": 5.77, "DD-r²SCAN": 6.95, "HISS": 6.62, "r²SCAN": 4.99}, "level_above_valence_band_eV": {"HSE06": 1.57, "DD-r²SCAN": 1.9, "HISS": 1.96, "r²SCAN": 0.8}, "distance_between_the_minima_u½Å": {"HSE06": 7.35, "DD-r²SCAN": 7.26, "HISS": 7.23, "r²SCAN": 7.38}, "longest_move_of_an_atom_Å": {"HSE06": 0.99, "DD-r²SCAN": 0.97, "HISS": 0.97, "r²SCAN": 0.99}, "part_of_each_relaxation_energy_from_ions_beyond_the_cell_eV": 0.21, "states": [{"charge": 3, "net_spin_μB": 0, "structure_in_HSE06": "One Si lies between the sites, with 4 N at 1.69 to 1.96 Å. One Mg lies 0.87 Å from a 3-fold site of N, with 5 N at 2.20 to 2.70 Å, 1 C at 2.38 Å and 2 Si at 2.47 to 2.66 Å. One C lies 0.75 Å from a 4-fold site of Si, with 3 N at 1.34 to 1.43 Å and 1 Mg at 2.38 Å. A 4-fold site of Si is empty, 1.26 Å from the Si, 1.47 Å from the Mg and 3.72 Å from the C.", "relaxation_energy_eV": {"HSE06": 2.18, "DD-r²SCAN": 2.23, "HISS": 2.33, "r²SCAN": 1.94}, "phonon_energy_meV": {"HSE06": 37, "DD-r²SCAN": 37, "HISS": 38, "r²SCAN": 35}, "Huang_Rhys_factor": {"HSE06": 55.0, "DD-r²SCAN": 57.0, "HISS": 58.0, "r²SCAN": 51.0}}, {"charge": 2, "net_spin_μB": 1, "structure_in_HSE06": "One Mg lies 0.91 Å from a 4-fold site of Si, with 4 N at 2.06 to 2.44 Å, 1 C at 2.10 Å and 2 Si at 2.39 to 2.67 Å. One C lies between the sites, with 3 N at 1.42 to 1.52 Å and 1 Mg at 2.10 Å. A 3-fold site of N is empty, 1.02 Å from the Mg and 2.92 Å from the C. Those two atoms are 2.10 Å apart.", "relaxation_energy_eV": {"HSE06": 1.08, "DD-r²SCAN": 1.26, "HISS": 1.2, "r²SCAN": 1.04}, "phonon_energy_meV": {"HSE06": 32, "DD-r²SCAN": 32, "HISS": 32, "r²SCAN": 32}, "Huang_Rhys_factor": {"HSE06": 29.0, "DD-r²SCAN": 34.0, "HISS": 32.0, "r²SCAN": 28.0}}], "electron_capture": {"reaction": "C_N–Mg_Si(+3) + e⁻ → C_N–Mg_Si(+2)", "centre": "attractive", "energy_released_eV": {"HSE06": 4.2, "DD-r²SCAN": 5.05, "HISS": 4.66, "r²SCAN": 4.19}, "barrier_on_the_curves_eV": {"HSE06": "not found, as the level stops moving", "DD-r²SCAN": "not found, as too few points count", "HISS": "not found, as the level stops moving", "r²SCAN": "not found, as the level stops moving"}, "Marcus's_barrier_eV": {"DD-r²SCAN": 1.56, "HISS": 1.19, "r²SCAN": 1.22}, "emitted_light_eV": {"HSE06": 3.12, "DD-r²SCAN": 3.78, "HISS": 3.46, "r²SCAN": 3.15}, "its_width_at_0_K_eV": {"HSE06": 0.39, "DD-r²SCAN": 0.4, "HISS": 0.41}, "no_cross_section": "The curves give none."}, "hole_capture": {"reaction": "C_N–Mg_Si(+2) + h⁺ → C_N–Mg_Si(+3)", "centre": "repulsive", "energy_released_eV": {"HSE06": 1.57, "DD-r²SCAN": 1.9, "HISS": 1.96, "r²SCAN": 0.8}, "barrier_on_the_curves_eV": {"DD-r²SCAN": 0.04, "HISS": 0.04}, "Marcus's_barrier_eV": {"DD-r²SCAN": 0.0, "HISS": 0.01, "r²SCAN": 0.08}, "absorbed_light_that_frees_the_carrier_eV": {"HSE06": 2.65, "DD-r²SCAN": 3.17, "HISS": 3.16, "r²SCAN": 1.84}, "doubts_on_the_cross_section": "A point charge overstates the repulsion of so heavy or weakly screened a carrier.", "direct_multiphonon_cross_section_at_300_K_cm²": {"HSE06": 3.2e-24, "DD-r²SCAN": 7.5e-23, "HISS": 5.9e-23, "r²SCAN": "under 1e-24"}, "its_range_among_the_hybrids_in_decades": 1.4, "in_HSE06": {"coupling_eV_per_u½Å": 0.0027, "coupling_taken_at": "C_N–Mg_Si(+3)", "Sommerfeld_factor_at_300_K": 2.1e-07, "coefficient_at_300_K_cm³_per_s": 3.8e-17, "cross_section_cm²": {"150 K": "under 1e-24", "450 K": 7.3e-23}, "its_activation_energy_near_300_K_eV": 0.22}}, "agreement_between_methods": {"the_level_lies": {"in the gap's lower half": "HSE06, DD-r²SCAN, HISS and r²SCAN"}, "the_electron's_capture_is": {"inverted": "HSE06, DD-r²SCAN, HISS and r²SCAN"}, "the_hole's_capture_is": {"not inverted": "HSE06, DD-r²SCAN, HISS and r²SCAN"}, "range_of_λ_among_the_hybrids_as_percent_of_its_mean": 8}, "atoms_in_HSE06": {"orbital_that_takes_the_carrier": "By Löwdin's projections at x = 0.44 and one k-point, which can make like atoms differ, it has 50% on C1 (mostly p), 15% on N1 (mostly p), 8% on N2 (mostly p) and 7% on N3 (mostly p), and 1% on the half of the atoms that is furthest from the defect.", "bonds_and_near_distances_that_change_most_Å_from_+3_to_+2": ["Si1–N7 1.964 → 3.027", "N6–Mg1 2.603 → 3.435", "N1–Mg1 3.086 → 2.441", "N2–Mg1 2.704 → 2.064", "N8–Mg1 2.359 → 2.881", "Mg1–C1 2.379 → 2.100"], "columns": "atom | place at x = 0, in Å from the defect's middle | move to x = 1, in Å | moments at x = 0 and 1, in μB | Bader charges likewise", "nearest_atoms": ["Si1 | -1.17 1.82 -0.12 | 0.83 -0.55 0.02 | 0.00 0.00 | 3.08 2.47", "Mg1 | 0.41 -0.27 0.34 | 0.18 -0.65 -0.43 | 0.00 0.02 | 1.62 1.65", "C1 | 1.00 -2.53 -0.12 | 0.01 -0.45 0.02 | 0.00 0.53 | 1.36 0.85", "N1 | 2.34 -2.64 -0.10 | 0.04 0.06 0.00 | 0.00 0.12 | -1.82 -1.88", "N2 | 0.28 -2.41 -1.31 | -0.02 -0.12 -0.04 | 0.00 0.08 | -1.80 -1.90", "N3 | 0.27 -2.38 1.10 | -0.01 -0.15 0.05 | 0.00 0.08 | -1.84 -1.90", "N4 | -1.71 0.14 -0.09 | 0.20 -0.19 -0.01 | 0.00 0.00 | -2.38 -2.40", "N5 | -0.40 2.00 -1.61 | 0.07 0.04 0.01 | 0.00 0.00 | -2.38 -2.38", "N6 | -0.39 1.97 1.39 | 0.06 0.06 0.01 | 0.00 0.00 | -2.40 -2.38", "N7 | -1.38 3.78 -0.10 | 0.08 0.37 0.00 | 0.00 0.00 | -2.36 -2.39", "N8 | 1.09 -0.09 2.59 | 0.00 -0.01 0.03 | 0.00 0.01 | -2.40 -2.39"]}, "curves_in_HSE06": {"columns": "x | Q in u½Å | the cell's energy in eV above its own minimum, of C_N–Mg_Si(+3) | of C_N–Mg_Si(+2). Brackets mark a point that the curve leaves out, as one charge's electrons are changing their state there or before it, and a dash one that wasn't obtained.", "points": ["-0.44 | -3.20 | 2.639 | –", "-0.34 | -2.49 | 1.436 | –", "-0.24 | -1.75 | 0.634 | (1.413)", "-0.14 | -1.06 | 0.209 | (1.103)", "0.00 | 0.00 | 0.000 | 0.870", "0.11 | 0.82 | 0.090 | 0.798", "0.22 | 1.63 | 0.307 | 0.790", "0.33 | 2.45 | 0.579 | 0.785", "0.44 | 3.27 | 0.848 | 0.737", "0.56 | 4.09 | 1.081 | 0.620", "0.67 | 4.90 | 1.275 | 0.442", "0.78 | 5.72 | 1.457 | 0.240", "0.89 | 6.54 | 1.672 | 0.071", "1.00 | 7.35 | 1.976 | 0.000", "1.16 | 8.55 | 2.683 | 0.204", "1.27 | 9.35 | 3.392 | 0.626", "1.39 | 10.24 | (4.422) | 1.420", "1.52 | 11.15 | (5.763) | 2.619"]}, "host_crystal": {"primitive_cell_Å": ["0.0000 0.0000 -2.9061", "3.8027 -6.5865 0.0000", "-7.6055 0.0000 0.0000"], "supercell_matrix": [[0, 2, 1], [0, 1, -1], [-4, -1, 0]], "nearest_image_Å": 13.2, "means_over_directions_in_r²SCAN": {"optical_permittivity": 4.02, "static_permittivity": 7.75, "mean_longitudinal_optical_phonon_meV": 130}, "masses_of_one_band_and_valley_in_HSE06": {"electron": {"density_of_states": 0.71, "harmonic_mean": 0.47}, "hole": {"density_of_states": 1.0, "harmonic_mean": 0.96}}}, "notes_on_the_results": {"notes_with_values_in_HSE06_unless_they_name_another_method": ["The search for starts, in HSE06 or r²SCAN, met a state well under its own lowest C_N–Mg_Si(+3), at this charge or another, in which the host had rearranged further or another defect had formed. That state wasn't taken as a start.", "In C_N–Mg_Si(+3) an atom has taken another's site.", "In C_N–Mg_Si(+2), C has left its site.", "The search for starts, in HSE06 or r²SCAN, met a state well under its own lowest C_N–Mg_Si(+2), at this charge or another, in which the host had rearranged further or another defect had formed. That state wasn't taken as a start.", "When the search's C_N–Mg_Si(+3), which is 1.50 eV above the lowest, was given an electron, it relaxed to a state 0.43 eV above the lowest C_N–Mg_Si(+2), which lies on site 1 of N's 2 kinds (3 Si at a mean 1.73 Å in the crystal).", "In HSE06, HISS and r²SCAN the level stops moving along the line before it reaches the conduction band. An excited state, which an extended curve may follow, or other motions could still take it there, so this doesn't show that electrons are captured slowly.", "In HSE06, DD-r²SCAN, HISS and r²SCAN an atom moves by over 0.6 Å, so one straight vibration describes the change only roughly.", "In r²SCAN the carrier moves to other atoms on the way to the conduction band, and the curves follow it. Its first orbital might still reach the band."]}, "run_times": ["HSE06 relaxation and search for lower electronic states in our DFT code, 4 runs (168 atoms): 19 to 37 s each on one H100.", "HSE06 in our DFT code: both charges' relaxations, the points of both curves, and the searches for lower electronic states (168 atoms): 175 s on one H100.", "HSE06 relaxation of the perfect supercell, and band edges in the primitive cell, in our DFT code (168 atoms): 27 s on one H200.", "HSE06 electron–phonon couplings with the band edges in our DFT code (168 atoms): 104 s on one H100.", "DD-r²SCAN in our DFT code: both charges' relaxations, the points of both curves, and the searches for lower electronic states (168 atoms): 193 s on one H100.", "DD-r²SCAN relaxation of the perfect supercell, and band edges in the primitive cell, in our DFT code (168 atoms): 17 s on one H200.", "HISS in our DFT code: both charges' relaxations, the points of both curves, and the searches for lower electronic states (168 atoms): 237 s on one H100.", "HISS relaxation of the perfect supercell, and band edges in the primitive cell, in our DFT code (168 atoms): 37 s on one H200.", "r²SCAN in our DFT code: both charges' relaxations, the points of both curves, and the searches for lower electronic states (168 atoms): 811 s on 32 vCPUs (AMD EPYC 9755).", "r²SCAN relaxation of the perfect supercell, and band edges in the primitive cell, in our DFT code (168 atoms): 12 s on 32 vCPUs (AMD EPYC)."]}